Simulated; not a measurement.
{"step": "Si2H6* + Br* → SiH3SiH2* + HBr*", "face": "tetragonal MoSi₂(112)", "about": "Part of a network of reactions for the thermal atomic layer deposition of MoSi2 on itself. The slab was cut from the crystal at rev-vdW-DF2's lattice (a = 3.215, c = 7.867 Å), and is 8.3 Å thick, with its lowest 57% of atoms held and Si outermost. In rev-vdW-DF2 it had the lowest surface energy of 19 endings of 9 low-index faces that aren't polar, each in its smallest cell, at chemical potentials midway between those of the film's equilibria with its two neighbouring solids. In rev-vdW-DF2's tests of this slab with Cl, CO and an adatom, a finer k-mesh than the energies' moved an energy of adsorption by up to 0.02 eV (1.8%), a wider cell (where the site was the same) by 0.03 eV (2.3%), and more held layers by 0.09 eV (7.4%), where the percentages are of those energies' mean size. Its outer atoms shift off their symmetric places, in patterns that lie within 0.02 eV a cell of one another. The film is taken to be this form of the crystal, though it may grow in another, or be amorphous.", "method": "Plane-wave PAW DFT in our DFT code. rev-vdW-DF2 made the structures and vibrations, from starts that learned potentials proposed, and r²SCAN+rVV10, optB88-vdW and RPBE are single points on those structures. optB88-vdW is close kin to rev-vdW-DF2, so their agreement shows little, and RPBE has no dispersion, so it binds large fragments too weakly. A star marks what is adsorbed. Each fragment is alone in its cell on a clean face, where a film that grows is crowded and rough. Energies are electronic, with no zero-point energy unless they say so. The slab is Mo24Si60, with its lowest 48 atoms held, in a cell of 1.24 nm² by 25 Å, with a dipole correction. Its k-mesh is 2×2 shifted for structures and 3×3 for energies, which are extrapolated from a Gaussian smearing of 0.2 eV. Each energy had a search for lower electronic states. rev-vdW-DF2's also tested for a magnet, and the other methods have spin only where it found one. Wavenumbers are with the slab held still, so by the reduced mass the stretch of a bond to one of its atoms is too low, by up to about half where that atom is much the lighter. Reactants and products are each at their lowest found, and apart, from runs that aren't among those timed here. For a metal complex that any cycle doses, a whole silane, H2, O2, O3 and N2O, that is only among the forms in which it lands from the gas. Atoms count as bonded within 1.22 times the sum of their covalent radii plus 0.1 Å, and hollows of different stacking aren't told apart.", "search": "The learned potential PET-MAD began 18 scans and 40 guesses with the bonds half made, and refined the lowest, which it also tried at 24 other places. Another learned potential climbed from 32 copies of the lowest tops. DFT tried 4 of the lowest paths, and a lower one may exist. Moves between sites and conformers are taken to be faster than the step. One calculator jumped between all these structures, which is the likely cause of any warning on its trajectory's energy.", "known_errors": ["Against 15 barriers of small molecules on Ru, Rh, Ir and NiAl, derived from measurements (three are those of functionals that match molecular beams, one of them RPBE), the mean absolute error was 0.41 eV (46% of the mean size) in rev-vdW-DF2, 0.50 (55%) in r²SCAN+rVV10, 0.35 (39%) in optB88-vdW and 0.16 (18%) in RPBE. On average rev-vdW-DF2 put the 7 from the gas 0.56 eV (77%) too low, the 5 splittings on the surface 0.29 eV (31%) too low and the 3 recombinations 0.28 eV (22%) too high. In rev-vdW-DF2, 29 differences between them of over 0.2 eV (0.87 on average) were 58% off, and 86% had the right sign. So rev-vdW-DF2 missed our pass mark (0.2 eV and 25%, with differences under 50% off and 85% right in sign). RPBE met it. Trends between faces are barely tested. No measured case had a halogen, a precursor or a large ligand, or was on Mo or a silicide.", "A random 162 steps were searched again on PET-MAD alone, about three times as hard and from another seed. In rev-vdW-DF2 its top was over 0.1 eV lower (about 14% of a typical barrier) in 24, and that much higher in 11. Only 10 of the lower ones were converged saddles that lead to the products, and those were at most 0.5 eV lower.", "As a test of the program alone, VASP made r²SCAN+rVV10 single points on the same structures for 1099 steps of smaller fragments without spin. Its barriers differed from our DFT code's by a mean 0.004 eV (0.6% of their mean size), and by at most 0.03."], "outcome": "The top is a saddle that was converged on DFT's forces, with a negative curvature along its mode. DFT relaxations from its two sides gave the structures before and after it. Those could stop at 0.05 eV/Å, so either may be a shelf and no true minimum.", "top_above_the_reactants_eV": {"rev-vdW-DF2": 1.24, "r²SCAN+rVV10": 1.31, "optB88-vdW": 1.34, "RPBE": 1.45, "range": "0.21 eV, 16% of their mean size (0.10 eV without RPBE)"}, "reaction_energy_eV": {"rev-vdW-DF2": 0.63, "r²SCAN+rVV10": 0.65, "optB88-vdW": 0.69, "RPBE": 0.63, "range": "0.06 eV, 9% of their mean size (0.06 eV without RPBE)", "signs": "agree"}, "rates": {"about": "By transition-state theory, at kT/h over the highest in free energy of the top and the two sides, with no tunnelling, diffusion or count of equivalent paths. Where two fragments meet, a constant is per site, and is to be multiplied by both coverages. The adsorbate's atoms vibrate harmonically on a rigid slab, with imaginary modes and those under 50 cm⁻¹ raised to that, which understates the entropy of what is loosely bound.", "°C": [200, 300, 400], "forward": {"rev-vdW-DF2_zero_point_change_to_the_top_eV": -0.1, "rev-vdW-DF2_prefactor_over_the_top_at_300_°C_per_s": "1.2e+12", "log10_rate_constant_per_s": {"rev-vdW-DF2": [-0.1, 2.0, 3.6], "r²SCAN+rVV10": [-0.9, 1.4, 3.0], "optB88-vdW": [-1.1, 1.2, 2.9], "RPBE": [-2.3, 0.3, 2.0], "range": [2.2, 1.7, 1.6], "range_without_RPBE": [1.0, 0.8, 0.7]}}, "backward": {"rev-vdW-DF2_zero_point_change_to_the_top_eV": -0.06, "rev-vdW-DF2_prefactor_over_the_top_at_300_°C_per_s": "1.4e+12", "log10_rate_constant_per_s": {"rev-vdW-DF2": [6.2, 7.3, 8.0], "r²SCAN+rVV10": [5.7, 6.9, 7.7], "optB88-vdW": [5.8, 6.9, 7.7], "RPBE": [4.1, 5.5, 6.5], "range": [2.1, 1.8, 1.5], "range_without_RPBE": [0.5, 0.4, 0.3]}}}, "in_rev-vdW-DF2": {"apart": {"Si2H6*": "no bond to the slab", "Br*": "Br to 1 Si", "HBr*": "no bond to the slab", "SiH3SiH2*": "Si to 1 Si"}, "along_the_path": {"before": {"eV_against_the_top_on_the_structures_mesh": -0.63, "parting_Si5–H6_Å": 1.52, "forming_H6–Br9_Å": 3.25, "bonded": "Br to 1 Si"}, "top": {"eV_against_the_top_on_the_structures_mesh": 0.0, "parting_Si5–H6_Å": 1.81, "forming_H6–Br9_Å": 1.84, "bonded": "Si to 1 Si; Br to 1 Si"}, "after": {"eV_against_the_top_on_the_structures_mesh": -0.62, "parting_Si5–H6_Å": 3.81, "forming_H6–Br9_Å": 1.47, "bonded": "Si to 1 Si"}}, "at_the_top": {"bonds_to_the_slab_Å": {"Si5–Si(s)": [2.52], "Br9–Si(s)": [2.82]}, "own_bonds_Å": {"Si1–H2": 1.5, "Si1–H3": 1.49, "Si1–H4": 1.49, "Si1–Si5": 2.36, "Si5–H6": 1.81, "Si5–H7": 1.5, "Si5–H8": 1.5, "H6–Br9": 1.84}, "bader_charge_e": -0.33, "bader_charges_e": {"Si1": 2.03, "H2": -0.65, "H3": -0.64, "H4": -0.65, "Si5": 1.36, "H6": -0.14, "H7": -0.62, "H8": -0.62, "Br9": -0.41}, "work_function_eV": {"clean": 4.58, "with_it": 4.72}, "largest_move_of_a_slab_atom_Å": 0.12, "wavenumbers_cm-1": "652i 30 40 48 65 86 88 105 156 234 384 409 452 477 569 661 685 833 891 902 906 997 2064 2129 2140 2149 2170", "structure_Å": "Si1 0.00 0.00 3.36; H2 -0.83 -0.71 2.33; H3 -0.81 0.22 4.59; H4 1.19 -0.84 3.68; Si5 0.73 2.05 2.46; H6 -0.91 2.45 1.80; H7 2.16 1.97 2.01; H8 0.62 3.23 3.38; Br9 -2.61 2.80 2.42; Si(s) 0.05 2.43 0.06; Si(s) -2.53 3.23 -0.37"}}, "notes": ["Si2H6* is taken as it lands from the gas, with no full bond from its Si to the slab. A form with one may be much lower, and may be the one in which it lands on another face."], "run_times": ["a search for a fragment's poses with the learned potential PET-MAD (92 atoms): 175 s on 16 vCPUs (AMD EPYC).", "a search for a step's saddles with the learned potential PET-MAD (93 atoms): 2,162 s on 16 vCPUs (AMD EPYC).", "rev-vdW-DF2 search for a saddle and its ends in our DFT code, with the learned potential PET-MAD choosing the steps, 2 runs (93 atoms): 490 to 2,063 s each on 16 vCPUs (AMD EPYC).", "rev-vdW-DF2 relaxation of a slab in our DFT code (84 atoms): 23 s on 16 vCPUs (AMD EPYC).", "rev-vdW-DF2 single point on a slab in our DFT code, with a search for lower electronic states, 3 runs (84 to 93 atoms): 16 to 236 s each on 16 vCPUs (AMD EPYC, Intel Xeon).", "r²SCAN+rVV10 single point on a slab in our DFT code, with a search for lower electronic states, 2 runs (84 to 93 atoms): 92 to 139 s each on 16 vCPUs (AMD EPYC).", "optB88-vdW single point on a slab in our DFT code, with a search for lower electronic states, 2 runs (84 to 93 atoms): 29 to 41 s each on 16 vCPUs (AMD EPYC).", "RPBE single point on a slab in our DFT code, with a search for lower electronic states, 2 runs (84 to 93 atoms): 34 to 41 s each on 16 vCPUs (AMD EPYC).", "searches for saddles and their ends with a learned potential, and not DFT (93 atoms): 26 s on one shared H100.", "rev-vdW-DF2 force constants of an adsorbate by finite differences in our DFT code, 2 runs (93 atoms): 330 to 499 s each on 16 vCPUs (AMD EPYC)."]}